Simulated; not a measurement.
{"formula": "BaBi2O6", "space_group": "P-31m", "property": "spin–orbit splittings at the band edges", "method": {"name": "r²SCAN with spin–orbit coupling", "program": "dft", "known_error": "In our tests on 11 semiconductors with no atom heavier than tellurium, r²SCAN's split-off energies were typically 5% under the measured ones (in Carrier and Wei, arXiv:cond-mat/0403409), while its gaps are usually too narrow, and its spin splittings have had only one test against measurement (Sakano et al., arXiv:1205.3005)."}, "notes": ["The bands, and so the gap, were made self-consistent with spin–orbit coupling, with no atom moved.", "The crystal has an inversion, which with time reversal keeps every level twofold, so no band's spins are split.", "Coordinates of k are in the reciprocal axes of the conventional cell.", "The remaining notes are on the crystal's structure and ground state.", "The gap in r²SCAN is typically 20 to 30% too narrow, by our tests."], "caution": "The crystal's structure or ground state is in some doubt; see the notes after the results.", "values": {"r²SCAN_gap_without_the_coupling_eV": 1.92, "r²SCAN_gap_with_the_coupling_eV": 1.95, "valence_top_at": "near k = (0.15, 0.15, 0.16)", "conduction_bottom_at": "Γ", "valence_spin_splitting_meV": 0, "valence_spin_splitting_coefficient_α_eV_Å": 0, "conduction_spin_splitting_meV": 0, "conduction_spin_splitting_coefficient_α_eV_Å": 0}, "measured": ["Measured: optical gap 2.6 eV (diffuse reflectance)."], "structure": {"cell": {"a": 5.606, "c": 5.781}, "sites": [["Ba", "1a", 0, 0, 0], ["Bi", "2d", "1/3", "2/3", 0.5], ["O", "6k", 0.3804, 0, 0.295]], "relaxed_in": "r²SCAN", "starting_structure": "a calculated one, made by putting other elements into a structure from the Materials Project or the Crystallography Open Database and relaxing it with the learned potential PET-OMat"}, "ground_state": {"method": "r²SCAN", "program": "dft", "energy_above_hull_meV_per_atom": 0, "magnetic_order": "none"}, "notes_on_the_results": {"notes": ["Without the coupling, neither edge is a threefold level that lies clear of the other bands, so no split-off energy is given.", "The remaining notes are on the crystal's structure and ground state.", "Learned potentials relaxed some other structures of this formula and put them higher, and DFT didn't calculate them, so one may still be lower."]}, "run_times": {"this_property": ["r²SCAN+SOC single point with band energies (9 atoms, 4×4×4 k-mesh, with a search for the band edges): 56 s on 16 vCPUs (Intel Xeon)."]}}